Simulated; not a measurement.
{"formula": "RbPaTiO5", "space_group": "C2/c", "property": "orbital make-up of the electronic states", "method": {"name": "r²SCAN, with Löwdin's projections of the states", "program": "our DFT code", "known_error": "In our tests on 61 crystals, our DFT code and VASP agreed within 0.05 eV on a centre and 1 point on a share nine times in ten, but another choice of orbitals often changes a share by 10 to 60% of itself, and typically moves a centre by 0.1 eV, or by 0.3 for an early metal's d and 0.7 for a metal's p."}, "notes": ["Our DFT code projects the states on free atoms' orbitals, made orthogonal by Löwdin's method, and our own script averages over energy, so counts and shares are approximate.", "A shell's centre is the mean energy of the middle 80% of its filled states, over all its element's atoms, and its marks are the means around their 10% and 90% points. Its count includes its share of the bonds, so a formally empty shell has one too.", "What a shell has below the lowest energy that is counted, as in the 2s bands of N, O and F, is left out, so its count can be short.", "Energies are from the valence-band top, and states are counted down to −12 eV, or −17 for Rb 4p. A shell may have gaps between its marks, so its centre is a mean and needn't be a level. Weight in a distant band can pull a mark far out, and the centre too.", "In reality the 5f states of Pa are much changed by spin–orbit coupling and by correlation, which are left out, so their figures are only a rough guide.", "The shares of the highest filled and the lowest empty state are means over any states that are degenerate with them. Those within 0.3 eV can differ, since a flatter band nearby can outweigh that state.", "The rest of the states lies in shells that aren't named, such as most elements' outer s, or in no orbital, as between the atoms. Most metals' empty p shells aren't projected on, so their neighbours' counts and shares take in part of that weight.", "The d shell of Pa is wide enough to take in part of the neighbours' states, so its weight in the filled states can be too high.", "These states are calculated without spin–orbit coupling, which would split Rb 4p.", "The remaining notes are on the crystal's structure and ground state.", "Few compounds of Pa have been made, so a missing competing phase is likelier than usual.", "Where empty 5f levels set the gap, that in r²SCAN can be far narrower than a hybrid functional's, and we haven't tested it against measurement.", "With spin–orbit coupling a gap in r²SCAN is usually too narrow, so it needn't be nearer the real one than the gap without."], "values": {"filled_shells": {"Rb 4p": {"electrons_per_atom": 6.0, "centre_eV": -8.33, "lower_mark_eV": -8.4, "upper_mark_eV": -8.0}, "Pa 6d": {"electrons_per_atom": 1.6, "centre_eV": -2.76, "lower_mark_eV": -3.7, "upper_mark_eV": -1.5}, "Pa 5f": {"electrons_per_atom": 1.5, "centre_eV": -1.62, "lower_mark_eV": -2.5, "upper_mark_eV": -0.6}, "Ti 3d": {"electrons_per_atom": 2.0, "centre_eV": -2.32, "lower_mark_eV": -3.3, "upper_mark_eV": -1.2}, "O 2p": {"electrons_per_atom": 4.8, "centre_eV": -1.74, "lower_mark_eV": -3.1, "upper_mark_eV": -0.5}}, "shares_within_0.3_eV_of_the_valence_band_top_percent": {"O 2p": 84, "Pa 5f": 7, "Ti 3d": 1, "Pa 6d": 1, "the rest": 7}, "shares_within_0.3_eV_of_the_conduction_band_bottom_percent": {"Pa 5f": 90, "Ti 3d": 7, "O 2p": 1, "the rest": 1}, "shares_of_the_highest_filled_state_percent": {"O 2p": 79, "Pa 5f": 11, "the rest": 10}, "shares_of_the_lowest_empty_state_percent": {"Pa 5f": 91, "Ti 3d": 7, "O 2p": 1, "the rest": 2}}, "structure": {"cell": {"a": 7.575, "b": 10.021, "c": 8.102, "beta": 115.34}, "sites": [["Rb", "4e", 0, 0.3333, 0.25], ["Pa", "4a", 0, 0, 0], ["Ti", "4e", 0, 0.6895, 0.25], ["O", "4e", 0, 0.0612, 0.25], ["O", "8f", 0.0828, 0.2027, 0.6134], ["O", "8f", 0.1965, 0.4213, 0.8935]], "relaxed_in": "r²SCAN", "starting_structure": "a calculated one from the Alexandria database"}, "ground_state": {"method": "r²SCAN", "program": "our DFT code", "energy_above_hull_meV_per_atom": 35, "magnetic_order": "none"}, "notes_on_the_results": {"notes": ["The highest energy at which Rb 4p holds most of the states is −8.24 eV, and the next band begins 4.20 eV above that."]}, "run_times": {"this_property": ["Our DFT code, r²SCAN single point with density of states (16 atoms, 100 k-points, 800-point k-mesh for the density of states): 59 s on 16 vCPUs (Intel Xeon)."]}}